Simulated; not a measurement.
{"formula": "BeO", "space_group": "P6_3mc", "property": "the optical frequencies, with the atoms that move in each", "method": {"name": "lattice dynamics at Γ, starting from the crystal as relaxed in HSEsol", "program": "our DFT code", "run_in": "HSEsol", "as_run": ["Our DFT code calculated the vibrations at Γ by perturbation theory in HSEsol, for the relaxed crystal."], "in_general": "The harmonic frequencies at the zone centre of the primitive cell are calculated in the ground state's own method and magnetic order, for a metal or an insulator. They leave out the longitudinal shift, anharmonicity and the rest of the zone, so they can't show that a crystal is stable. Against 15 or more crystals' measurements, r²SCAN's and HSE06's highest frequency was typically 2 or 3% off, more if soft. Our DFT code gives the force constants, or VASP the forces on displaced atoms, from which our own scripts take them. The scripts impose the crystal's symmetry and the acoustic sum rule, and find the modes."}, "notes": ["Our DFT code calculated the vibrations at Γ by perturbation theory in HSEsol, for the relaxed crystal."], "values": {"lowest_optical_vibration_at_Γ_in_cm⁻¹": 338, "highest_vibration_at_Γ_without_the_longitudinal_shift_in_cm⁻¹": 907}, "structure": {"cell": {"a": 2.673, "c": 4.338}, "sites": [["Be", "2b", "1/3", "2/3", 0], ["O", "2b", "1/3", "2/3", 0.3779]], "relaxed_in": "HSEsol", "starting_structure": "a measured one from the Crystallography Open Database"}, "notes_on_the_results": {"notes": ["Optical vibrations at Γ in cm⁻¹, each with the element that has the largest share of its kinetic energy: 338 (×2, 67% O), 717 (64% Be), 720 (×2, 67% Be), 735 (95% O), 759 (×2, 64% Be), 907 (95% Be). In a polar crystal these are the transverse frequencies.", "Each element's frequency in cm⁻¹, if one of its atoms moved in every primitive cell, all in step, with the other atoms held, as a root mean square over sites and directions: Be 664 and O 524. That leaves out the forces between an atom and its own copies, the nearest 2.7 Å away, so an atom that moved alone could be far faster. The root mean square of all the frequencies at Γ, with the three acoustic ones as zero, is 598 cm⁻¹."]}, "run_times": {"this_calculation": ["Our DFT code, HSEsol DFPT Γ-point phonons with their ground state (4 atoms, 486 k-points): 77 s on 16 vCPUs (Intel Xeon)."]}}